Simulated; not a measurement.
{"material": "amorphous C₅₀H₅₀ at 1.538 g/cm³", "family": "covalent amorphous films", "design": {"base": "C", "second": "H", "second_percent": 50, "third": null, "third_percent": 0, "fourth": null, "fourth_percent": 0, "packing": 69}, "nominal_atomic_percent": {"C": 50.0, "H": 50.0}, "method": "One cell of this glass, which learned potentials quenched from the melt and DFT then relaxed. One cell's values scatter about the glass's. Springs hindered gas molecules from forming while it was hot, and where there is Si they also hinder any O from bonding to C or H. The density is an input. So fast a quench leaves far more dangling bonds than a real film has, and the composition may really crystallise or unmix. VASP then calculated the cells in r²SCAN+rVV10 at one k-point, without spin. A cell counts as relaxed if no force is over 0.15 eV/Å. A learned potential proposes how the ions follow a strain or a field, and directions in which it slides are pinned. That can leave one cell's modulus a fifth too high. The moduli are Voigt's averages, an upper bound. Neighbours are counted within 0.4 Å of the sum of their covalent radii but not across four-membered rings, and their means are over the atoms other than hydrogen. The mean bond length averages each kind of bond's median, and leaves out bonds to hydrogen. The formation energy is from the elements' crystals and molecules, whose runs had their own cutoff and k-meshes, with no correction. The electrons' responses are plain r²SCAN's. The spectrum is of independent electrons on a finer mesh, with the empty bands raised by HSE06's shift. The index is at 633 nm, from ε∞ in a finite field, with that spectrum's dispersion. A defect's absorption can pull a cell's index below √ε∞.", "check_against_measurements": {"summary": "Against measurements on deposited films, at their measured densities, this method's mean error, and its root-mean-square error in a change, were: Young's modulus 15% high and 31% (9 cases, and 4 with no value); index 31% high and 76% (10 cases, and 7 with no value); dielectric constant κ 4% low and 23% (13 cases, and 1 with no value). Over amorphous materials of all sorts, they were 1% high and 2% for 50 bond lengths, and 1% high and 13% for 53 coordination numbers. The index did no better than predicting no change. No formation energy or thermal conductivity was compared.", "properties": {"Young's modulus": {"bar": "missed, with an error in a change of 31%, against a bar of 22% and 143% for predicting no change", "least_change_taken_as_resolved": "37%"}, "dielectric constant κ": {"bar": "missed, with an error in a change of 23%, against a bar of 15% and 40% for predicting no change", "least_change_taken_as_resolved": "27%"}, "mean bond length": {"bar": "missed, with an error in a change of 2.7% among films, against a bar of 2% and 22% for predicting no change", "least_change_taken_as_resolved": "4%"}, "mean coordination number": {"bar": "missed, with an error in a change of 13% (15% among films), against a bar of 10% and 69% for predicting no change", "least_change_taken_as_resolved": "17%"}}, "failed": {"refractive index": "an error in a change of 76%, against a bar of 3.5% and 18% for predicting no change"}}, "atoms_in_the_cell": {"C": 76, "H": 76}, "density_g_per_cm3": 1.538, "youngs_modulus_gpa": 57.756, "mean_coordination": 3.395, "mean_bond_length_angstrom": 1.47, "formation_energy_ev_per_atom": 0.084, "pressure_gpa": 4.861, "bulk_modulus_gpa": 53.188, "shear_modulus_gpa": 21.893, "hse06_gap_between_levels_at_gamma_ev": 0.737, "failures": ["It gave no response to a field. The electrons didn't reach self-consistency."], "structure_from_the_learned_potential": {"cubic_cell_side_angstrom": 10.223, "positions_angstrom": {"C": [[7.584, 5.868, 0.29], [7.835, 6.473, 4.98], [5.138, 8.333, 2.868], [3.526, 2.206, 7.271], [7.981, 6.567, 1.418], [6.1, 2.721, 3.811], [2.988, 7.78, 2.26], [5.703, 1.397, 4.403], [5.634, 8.678, 1.621], [8.256, 7.38, 8.658], [7.745, 9.614, 6.33], [9.118, 0.586, 3.249], [8.65, 8.538, 9.32], [1.017, 9.86, 2.95], [1.345, 2.267, 7.99], [1.711, 0.677, 2.501], [2.61, 4.247, 8.689], [9.823, 9.673, 2.484], [4.996, 1.286, 5.564], [5.943, 0.234, 3.667], [0.253, 2.163, 7.181], [8.735, 7.73, 1.488], [7.327, 1.428, 7.836], [4.851, 9.076, 5.294], [1.64, 6.894, 0.352], [5.679, 2.59, 9.35], [4.746, 3.681, 5.718], [9.253, 2.991, 1.489], [10.084, 3.01, 6.14], [9.046, 2.609, 5.307], [8.544, 3.234, 4.206], [9.186, 8.307, 2.793], [6.584, 1.639, 9.119], [7.89, 1.259, 2.701], [5.197, 8.065, 0.321], [6.763, 0.339, 2.542], [3.419, 6.327, 7.449], [4.109, 7.29, 2.808], [1.979, 7.881, 5.897], [9.003, 8.623, 0.446], [7.953, 2.458, 1.811], [4.536, 9.079, 9.65], [1.606, 1.421, 9.177], [7.561, 2.597, 3.323], [1.949, 6.944, 1.798], [6.571, 9.705, 1.508], [5.944, 3.807, 4.872], [5.04, 9.237, 8.403], [2.91, 0.707, 9.081], [7.578, 5.072, 8.168], [9.622, 3.783, 0.481], [3.337, 9.889, 10.041], [3.674, 0.995, 7.983], [7.928, 0.105, 7.581], [4.4, 5.833, 2.86], [1.494, 9.297, 6.19], [4.397, 2.447, 6.19], [9.718, 9.821, 0.973], [7.84, 6.15, 9.168], [1.05, 5.616, 10.128], [4.813, 10.211, 6.118], [4.524, 7.739, 5.848], [3.261, 7.609, 6.713], [0.356, 4.841, 0.803], [2.563, 2.788, 3.331], [2.882, 1.309, 3.138], [1.341, 6.076, 2.658], [8.928, 9.8, 8.508], [5.299, 9.237, 3.965], [4.935, 2.685, 0.413], [2.45, 3.167, 7.624], [0.464, 5.141, 2.179], [1.346, 5.178, 8.759], [2.603, 5.589, 8.168], [4.556, 10.203, 7.508], [0.842, 6.904, 6.115]], "H": [[7.062, 8.753, 6.412], [8.871, 0.177, 4.224], [8.317, 8.423, 3.445], [0.431, 6.982, 7.123], [3.371, 3.325, 3.82], [5.416, 3.29, 8.567], [2.484, 9.234, 0.044], [3.789, 1.215, 2.535], [4.449, 7.011, 5.045], [0.521, 4.848, 8.132], [2.535, 7.108, 9.984], [8.654, 1.626, 5.527], [8.436, 4.947, 7.504], [1.672, 2.905, 3.953], [4.564, 7.193, 0.484], [3.869, 2.513, 0.257], [4.248, 4.561, 6.09], [5.841, 8.586, 8.08], [2.208, 10.055, 5.874], [6.077, 7.713, 10.006], [3.281, 8.386, 7.472], [2.974, 8.832, 2.031], [1.533, 6.157, 3.718], [8.262, 7.304, 5.519], [1.156, 5.872, 5.959], [9.953, 2.905, 2.309], [5.272, 1.921, 1.11], [8.536, 6.184, 4.205], [1.531, 2.04, 10.087], [7.114, 9.786, 0.588], [1.374, 9.267, 3.776], [3.841, 5.314, 2.078], [9.194, 0.371, 9.194], [3.061, 3.992, 9.635], [0.931, 7.692, 0.063], [2.27, 7.826, 4.843], [2.362, 3.266, 2.37], [1.368, 9.416, 7.268], [8.81, 4.258, 4.007], [10.118, 4.58, 2.892], [2.208, 3.707, 6.707], [6.809, 0.963, 9.923], [7.713, 6.12, 2.366], [8.16, 2.156, 7.873], [9.236, 0.544, 0.72], [9.849, 1.355, 3.445], [8.692, 9.163, 6.014], [7.165, 2.582, 1.092], [6.813, 3.707, 5.539], [9.827, 9.552, 7.924], [9.883, 7.641, 3.299], [0.54, 9.511, 5.707], [0.49, 9.852, 0.528], [7.386, 4.128, 8.663], [9.06, 3.848, 9.786], [0.365, 3.949, 5.951], [8.262, 7.433, 7.576], [5.381, 7.404, 6.447], [6.039, 4.791, 4.439], [6.895, 6.784, 4.528], [1.278, 1.251, 1.686], [6.715, 1.734, 6.99], [9.842, 1.306, 7.322], [3.524, 0.147, 0.794], [0.816, 0.684, 9.299], [6.71, 5.295, 7.54], [5.464, 5.651, 2.717], [7.059, 4.94, 0.478], [7.324, 0.0, 5.537], [0.044, 7.124, 5.41], [5.438, 2.937, 2.967], [7.687, 5.638, 5.651], [4.103, 5.358, 3.796], [5.033, 3.668, 0.882], [4.432, 5.939, 7.428], [3.098, 0.825, 4.089]]}}, "structure_relaxed_by_dft": {"cubic_cell_side_angstrom": 10.223, "positions_angstrom": {"C": [[7.837, 5.758, 0.278], [7.579, 6.598, 5.005], [5.1, 8.306, 2.852], [3.658, 2.141, 7.281], [8.196, 6.427, 1.454], [6.132, 2.684, 3.765], [2.919, 7.82, 2.215], [5.776, 1.361, 4.389], [5.653, 8.59, 1.61], [8.247, 7.437, 8.68], [7.695, 9.758, 6.4], [9.146, 0.582, 3.208], [8.55, 8.576, 9.365], [1.056, 9.875, 3.027], [1.446, 2.099, 7.905], [1.756, 0.677, 2.549], [2.634, 4.163, 8.65], [9.883, 9.652, 2.508], [5.127, 1.253, 5.576], [5.976, 0.19, 3.637], [0.321, 2.044, 7.124], [8.805, 7.708, 1.518], [7.265, 1.71, 7.865], [4.876, 9.058, 5.289], [1.727, 6.85, 0.206], [5.604, 2.909, 9.419], [4.832, 3.655, 5.708], [9.295, 2.977, 1.449], [10.132, 2.922, 6.119], [9.059, 2.55, 5.302], [8.582, 3.175, 4.192], [9.181, 8.319, 2.83], [6.44, 1.924, 9.097], [7.906, 1.217, 2.644], [5.232, 7.9, 0.342], [6.773, 0.293, 2.493], [3.438, 6.291, 7.416], [4.012, 7.299, 2.783], [1.932, 7.864, 5.933], [9.035, 8.597, 0.503], [7.998, 2.422, 1.757], [4.616, 8.914, 9.64], [1.703, 1.183, 9.048], [7.594, 2.565, 3.27], [1.84, 7.022, 1.691], [6.558, 9.65, 1.461], [5.978, 3.809, 4.785], [5.164, 9.075, 8.423], [3.074, 0.594, 9.059], [7.737, 5.097, 8.113], [9.704, 3.698, 0.388], [3.47, 9.793, 10.061], [3.892, 0.946, 8.02], [7.527, 0.234, 7.688], [4.266, 5.831, 2.852], [1.389, 9.232, 6.337], [4.53, 2.416, 6.205], [9.851, 9.751, 0.982], [8.039, 6.114, 9.172], [1.044, 5.584, 10.017], [4.947, 10.171, 6.131], [4.493, 7.719, 5.822], [3.246, 7.598, 6.717], [0.34, 4.834, 0.695], [2.534, 2.829, 3.359], [2.906, 1.354, 3.19], [1.13, 6.237, 2.531], [8.423, 9.967, 8.783], [5.29, 9.214, 3.938], [4.818, 2.821, 0.461], [2.531, 3.062, 7.61], [0.23, 5.294, 2.037], [1.37, 5.066, 8.678], [2.631, 5.502, 8.09], [4.85, 10.166, 7.559], [0.823, 6.834, 6.089]], "H": [[7.088, 8.844, 6.361], [8.909, 0.212, 4.208], [8.254, 8.51, 3.385], [0.41, 6.844, 7.102], [3.331, 3.396, 3.84], [5.428, 3.756, 8.759], [2.59, 9.183, 0.078], [3.819, 1.278, 2.587], [4.38, 7.014, 4.999], [0.551, 4.725, 8.043], [2.735, 6.862, 9.99], [8.61, 1.598, 5.558], [8.511, 5.086, 7.334], [1.636, 2.927, 3.981], [4.58, 7.049, 0.543], [3.779, 2.524, 0.276], [4.333, 4.534, 6.098], [5.916, 8.369, 8.096], [2.119, 10.033, 6.19], [6.114, 7.505, 10.061], [3.293, 8.367, 7.49], [2.928, 8.88, 2.026], [1.261, 6.35, 3.603], [8.167, 7.441, 5.351], [1.166, 5.819, 5.871], [9.955, 3.011, 2.308], [5.233, 2.045, 1.106], [8.251, 5.826, 4.636], [1.49, 1.732, 9.986], [7.049, 9.775, 0.514], [1.388, 9.34, 3.907], [3.584, 5.3, 2.184], [8.327, 0.44, 9.614], [3.067, 3.964, 9.619], [1.242, 7.712, 9.922], [2.209, 7.891, 4.87], [2.316, 3.288, 2.387], [1.126, 9.208, 7.403], [8.969, 4.159, 3.961], [9.869, 4.737, 2.738], [2.295, 3.576, 6.671], [6.482, 1.109, 9.812], [7.85, 5.997, 2.387], [8.233, 2.232, 7.986], [9.526, 0.518, 0.656], [9.859, 1.378, 3.363], [8.736, 9.421, 6.271], [7.219, 2.543, 1.02], [6.902, 3.8, 5.396], [9.439, 10.194, 8.4], [9.777, 7.647, 3.45], [0.489, 9.498, 5.776], [0.642, 9.633, 0.572], [7.651, 4.101, 8.532], [9.222, 3.636, 9.641], [0.444, 3.845, 5.909], [8.026, 7.547, 7.621], [5.343, 7.337, 6.397], [5.991, 4.776, 4.294], [6.91, 6.93, 4.212], [1.345, 1.214, 1.692], [6.802, 2.158, 6.987], [9.892, 1.188, 7.259], [3.705, 0.071, 0.796], [0.981, 0.358, 9.058], [6.784, 5.311, 7.608], [5.3, 5.617, 2.556], [7.371, 4.785, 0.423], [7.4, 0.116, 5.533], [0.01, 7.073, 5.401], [5.463, 2.858, 2.916], [6.995, 6.19, 5.823], [4.111, 5.404, 3.847], [4.792, 3.77, 1.008], [4.472, 5.939, 7.4], [3.123, 0.89, 4.155]]}}, "run_times": ["melt and quenches on learned NEPs in LAMMPS, and an anneal on PET-MAD-S 1.6, 6 runs (152 atoms): 10,534 to 12,219 s each on 4 vCPUs (AMD EPYC).", "r²SCAN+rVV10 relaxation in VASP, 5 runs (152 atoms): 522 to 4,660 s each on 16 vCPUs (AMD EPYC, Intel Xeon).", "a step, with no result, 3 runs: 3,124 to 4,181 s each on 16 vCPUs (AMD EPYC, Intel Xeon).", "r²SCAN+rVV10 elastic constants in VASP, 5 runs (152 atoms): 935 to 2,446 s each on 16 vCPUs (AMD EPYC, Intel Xeon).", "HSE06 levels in VASP, 3 runs (152 atoms): 57 to 338 s each on 16 vCPUs (AMD EPYC, Intel Xeon).", "r²SCAN optical spectrum in VASP, 3 runs (152 atoms): 329 to 1,789 s each on 16 vCPUs (AMD EPYC, Intel Xeon)."]}